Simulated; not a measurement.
{"subject": "Diffusion of Ni along the Σ5 (210)[001] symmetric tilt boundary of W (bcc)", "series": ["Solutes and the host's own atoms diffusing along the Σ5 (210)[001] symmetric tilt boundary of W (bcc), in which the moving element changes", "Diffusion of Ni along grain boundaries of W (bcc), in which the boundary changes", "Diffusion of Ni along the Σ5 (210)[001] symmetric tilt boundary of metals, in which the host changes"], "method": "Plane-wave PAW r²SCAN, at a cutoff of 480 eV, with no spin–orbit coupling, zero-point energy, tunnelling or entropy. The periodic cell has 146 sites and one defect, 7.1 Å from its images. Its size is fixed, as are the atoms at its second boundary, 13.2 Å away. The perfect crystal's cell has 128 sites, and meshes that are about as dense. A learned potential proposed the defect's forms and the hops between them, some of several atoms at once, within about 4.5 Å of the boundary. An optimiser of ours then relaxed on r²SCAN's forces the forms that might be lowest, and the forms and saddles of the lowest routes, aiming at 0.03 eV/Å, on 4 k-points and with a Gaussian smearing of 0.25 eV. It passed by those of the host's hops that the potential, corrected by the case's DFT results, put about 0.3 eV or more under their route's top. For some lesser hop it found only a path that stays under the route's top, and no saddle. Hops in which atoms pass from site to site in a ring round the cell were left out. Each relaxed hop was traced from end to end, in steps that move no atom by more than about 1 Å, so a short one may have no points but its ends and its top. No frequencies were calculated. Each energy is a single point on 24 k-points, with a search for lower electronic states, extrapolated from a smearing of 0.15 eV. There the program solves a few k-points and interpolates to the rest, and the search's trials take a coarser mesh. The other methods are such single points on r²SCAN's deciding structures, on 24 k-points, scaled to their own volume of W: PBEsol (360 eV, lengths × 0.9952) and RPBE (360 eV, lengths × 1.0091). Lengths, charges and moments are r²SCAN's. A route is a chain of hops that carries Ni on without end, at least partly along the named direction, and its migration barrier is its highest point over that defect's lowest form. A guest and its vacancy or extra atom travel together, within about half the cell's width, so routes on which they part are left out. Each activation energy counts from the lowest state in its own cell, so where the boundary binds the mover it can have a higher one than the crystal and still carry more. An activation energy adds the cost of forming that defect from the lowest state of Ni in the same cell, with the host's atoms taken from or given to the perfect crystal.", "known_errors": "In random cases without a gap, a second search, twice as hard and on another potential, changed the easiest direction's value by 0.03 eV on average (2% of the mean value), and by over 0.1 eV in 4 of 32, and the other direction's by 0.02 eV on average (1% of the mean value), and by over 0.1 eV in 3 of 32. In tests, mostly of metals' grain boundaries, a new search in a cell of about twice the area changed the easiest direction's value by 0.15 eV on average (8% of the mean value), and by over 0.1 eV in 7 of 12, and the other direction's by 0.13 eV on average (6% of the mean value), and by over 0.1 eV in 3 of 11. One ordered boundary or interface at 0 K isn't a real one, which is more disordered and has many routes.", "lab_check": "This sort missed its lab check, of activation energies in metals. Differences between guests in one metal were off by 0.41 eV, or 148% of their measured size. Differences between metals' self-diffusion were off by 0.50 eV, or 54% of their measured size. Most guests' measurements are of the triple product, which includes segregation, and were compared with the route's top over the guest in the perfect crystal. The median of three of our higher-energy boundaries stood for a polycrystal. Each was taken in its easiest direction, though a real polycrystal needs the harder ones too.", "clean_boundary": {"method": "r²SCAN", "crystal": "bcc", "sigma": 5, "disorientation_deg": 36.87, "energy_J_m2": 2.856, "excess_volume_A": 0.3, "work_of_separation_J_m2": 5.21, "roomiest_hole_radius_A": 2.09, "roomiest_hole_radius_in_the_bulk_A": 1.77, "repeat_in_coincidence_cells": 4, "found_by": "A search of 7,752 trials on interatomic potentials, ranked by the learned PET-MAD, varied the grains' slide, the boundary's number of atoms and its repeat, at the crystal's composition. r²SCAN relaxed the lowest candidates, and this is the lowest of those that ended soundly, or the simplest that ties with it. Another form lies within 3% of its energy."}, "doubts": ["Some of these results are doubtful; see the notes after them."], "in_the_perfect_crystal": [{"defect": "Ni on a site", "searched": {"PET-MAD": {"starts": 5, "forms": 1}, "r²SCAN": {"forms": 1}}, "forms": [{"form": "A", "Ni": {"neighbours_A": {"W": [2.73, 2.73, 2.74, 2.74, 2.74, 2.74, 2.74, 2.74, 3.13, 3.13, 3.13, 3.13, 3.13, 3.13]}, "next_atom_beyond_those_A": 4.47, "Voronoi_volume_A3": 15.7, "from_the_nearest_W_site_A": 0.0, "Bader_charge_e": -0.32, "moment_muB": 0.0}, "over_the_lowest_form_eV": {"r²SCAN": 0.0}}], "lowest_form_over_the_lowest_state_of_Ni_here_eV": {"r²SCAN": 0.0, "PBEsol": 0.0, "RPBE": 0.0}}, {"defect": "Ni in place of W, with one W vacancy", "searched": {"PET-MAD": {"starts": 25, "forms": 5, "paths": 15}, "r²SCAN": {"forms": 2, "paths": 2}}, "forms": [{"form": "A", "Ni": {"neighbours_A": {"W": [2.72, 2.72, 2.72, 2.73, 2.73, 2.73, 2.77, 3.08, 3.08, 3.08, 3.16, 3.16, 3.16]}, "next_atom_beyond_those_A": 4.41, "Voronoi_volume_A3": 17.1, "from_the_nearest_W_site_A": 0.04, "Bader_charge_e": -0.33, "moment_muB": 0.0}, "emptiest_W_site_before_it_was_emptied": {"neighbours_A": {"W": [2.74, 2.74, 2.74, 2.74, 2.74, 2.74, 2.74, 2.74, 3.17, 3.17, 3.17, 3.17, 3.17, 3.17]}, "next_atom_beyond_those_A": 4.48, "Voronoi_volume_A3": 15.9}, "nearest_atom_to_that_site_now_A": 2.68, "Ni_to_that_A": 2.7, "over_the_lowest_form_eV": {"r²SCAN": 0.0}}, {"form": "B", "Ni": {"neighbours_A": {"W": [2.67, 2.67, 2.68, 2.68, 2.77, 2.77, 2.78, 2.78, 3.11, 3.12, 3.13, 3.14, 3.22]}, "next_atom_beyond_those_A": 4.39, "Voronoi_volume_A3": 15.8, "from_the_nearest_W_site_A": 0.07, "Bader_charge_e": -0.43, "moment_muB": 0.0}, "emptiest_W_site_before_it_was_emptied": {"neighbours_A": {"W": [2.74, 2.74, 2.74, 2.74, 2.74, 2.74, 2.74, 2.74, 3.17, 3.17, 3.17, 3.17, 3.17, 3.17]}, "next_atom_beyond_those_A": 4.48, "Voronoi_volume_A3": 15.9}, "nearest_atom_to_that_site_now_A": 2.7, "Ni_to_that_A": 3.1, "over_the_lowest_form_eV": {"r²SCAN": 0.36}}], "lowest_form_over_the_lowest_state_of_Ni_here_eV": {"r²SCAN": 3.32, "PBEsol": 3.19, "RPBE": 2.97}, "main_hops": [{"hop": 1, "between_forms": ["A", "A"], "atoms_that_move_A": [["Ni", 2.66]], "Ni_at_the_top": {"neighbours_A": {"W": [2.62, 2.62, 2.63, 2.63, 2.63, 2.63]}, "next_atom_beyond_those_A": 3.39, "Voronoi_volume_A3": 18.9, "Bader_charge_e": -0.23, "moment_muB": 0.72}, "top_over_its_two_ends_eV": {"r²SCAN": [0.78, 0.78]}, "top_over_the_lowest_form_eV": {"r²SCAN": 0.78}}, {"hop": 2, "between_forms": ["A", "B"], "atoms_that_move_A": [["W", 2.64]], "W_at_the_top": {"neighbours_A": {"Ni": [2.59], "W": [2.61, 2.61, 2.73, 2.73, 2.75]}, "next_atom_beyond_those_A": 3.12, "Voronoi_volume_A3": 19.2, "Bader_charge_e": 0.17, "moment_muB": 0.0}, "top_over_its_two_ends_eV": {"r²SCAN": [1.75, 1.39]}, "top_over_the_lowest_form_eV": {"r²SCAN": 1.75}}], "lowest_route_in_any_direction": {"hops_in_a_repeat": 5, "repeat_A": 2.74, "highest_hop": 2, "migration_barrier_eV": {"r²SCAN": 1.75, "PBEsol": 1.58, "RPBE": 1.56}}}, {"defect": "Ni as an interstitial, or on a site beside an interstitial W atom", "searched": {"PET-MAD": {"starts": 34, "forms": 1, "paths": 42}, "r²SCAN": {"forms": 1, "paths": 2}}, "forms": [{"form": "A", "Ni": {"neighbours_A": {"W": [2.16, 2.16, 2.16, 2.16]}, "next_atom_beyond_those_A": 2.83, "Voronoi_volume_A3": 12.1, "from_the_nearest_W_site_A": 1.77, "Bader_charge_e": -0.89, "moment_muB": 0.0}, "over_the_lowest_form_eV": {"r²SCAN": 0.0}}], "lowest_form_over_the_lowest_state_of_Ni_here_eV": {"r²SCAN": 5.7, "PBEsol": 5.69, "RPBE": 5.55}, "main_hops": [{"hop": 1, "between_forms": ["A", "A"], "atoms_that_move_A": [["Ni", 1.12]], "Ni_at_the_top": {"neighbours_A": {"W": [2.09, 2.16, 2.16, 2.44, 2.46]}, "next_atom_beyond_those_A": 2.97, "Voronoi_volume_A3": 12.5, "Bader_charge_e": -0.82, "moment_muB": 0.0}, "top_over_its_two_ends_eV": {"r²SCAN": [0.11, 0.11]}, "top_over_the_lowest_form_eV": {"r²SCAN": 0.11}}], "lowest_route_in_any_direction": {"hops_in_a_repeat": 4, "repeat_A": 3.17, "highest_hop": 1, "migration_barrier_eV": {"r²SCAN": 0.11, "PBEsol": 0.1, "RPBE": 0.09}}}], "at_the_boundary": [{"defect": "Ni on a site", "searched": {"PET-MAD": {"starts": 41, "forms": 25}, "r²SCAN": {"forms": 3}}, "forms": [{"form": "A", "Ni": {"height_A": 0.65, "neighbours_A": {"W": [2.45, 2.46, 2.5, 2.53, 2.54, 2.62, 2.65, 2.85, 2.9, 2.9]}, "next_atom_beyond_those_A": 3.96, "Voronoi_volume_A3": 13.9, "from_the_nearest_W_site_A": 0.56, "Bader_charge_e": -0.71, "moment_muB": 0.0}, "over_the_lowest_form_eV": {"r²SCAN": 0.0}}, {"form": "B", "Ni": {"height_A": 0.64, "neighbours_A": {"W": [2.45, 2.46, 2.5, 2.54, 2.55, 2.62, 2.65, 2.85, 2.9, 2.9]}, "next_atom_beyond_those_A": 3.96, "Voronoi_volume_A3": 13.9, "from_the_nearest_W_site_A": 1.14, "Bader_charge_e": -0.71, "moment_muB": 0.0}, "host_atoms_well_off_their_sites": 2, "over_the_lowest_form_eV": {"r²SCAN": 0.02}}], "lowest_form_over_the_lowest_state_of_Ni_here_eV": {"r²SCAN": 0.0, "PBEsol": 0.0, "RPBE": 0.0}}, {"defect": "Ni in place of W, with one W vacancy", "searched": {"PET-MAD": {"starts": 296, "forms": 347, "paths": 484}, "r²SCAN": {"forms": 46, "paths": 25, "further_tops_looked_at": 15}}, "forms": [{"form": "A", "Ni": {"height_A": 1.06, "neighbours_A": {"W": [2.52, 2.58, 2.61, 2.68, 2.71, 2.8, 2.85, 2.9, 2.94, 3.04]}, "next_atom_beyond_those_A": 3.3, "Voronoi_volume_A3": 15.8, "from_the_nearest_W_site_A": 0.46, "Bader_charge_e": -0.58, "moment_muB": 0.0}, "emptiest_W_site_before_it_was_emptied": {"height_A": 0.32, "neighbours_A": {"W": [2.52, 2.58, 2.63, 2.66, 2.74, 2.78, 2.79, 2.94, 3.04]}, "next_atom_beyond_those_A": 3.29, "Voronoi_volume_A3": 16.1}, "nearest_atom_to_that_site_now_A": 1.47, "Ni_to_that_A": 5.51, "host_atoms_well_off_their_sites": 3, "over_the_lowest_form_eV": {"r²SCAN": 0.0}}, {"form": "B", "Ni": {"height_A": 1.07, "neighbours_A": {"W": [2.53, 2.58, 2.62, 2.68, 2.73, 2.78, 2.84, 2.9, 2.94, 3.05]}, "next_atom_beyond_those_A": 3.29, "Voronoi_volume_A3": 15.8, "from_the_nearest_W_site_A": 0.4, "Bader_charge_e": -0.57, "moment_muB": -0.0}, "emptiest_W_site_before_it_was_emptied": {"height_A": 0.14, "neighbours_A": {"W": [2.54, 2.58, 2.62, 2.66, 2.75, 2.84, 2.86, 3.02, 3.05]}, "next_atom_beyond_those_A": 3.28, "Voronoi_volume_A3": 16.8}, "nearest_atom_to_that_site_now_A": 1.44, "Ni_to_that_A": 3.49, "host_atoms_well_off_their_sites": 2, "over_the_lowest_form_eV": {"r²SCAN": 0.09}}, {"form": "C", "Ni": {"height_A": 1.07, "neighbours_A": {"W": [2.53, 2.59, 2.61, 2.67, 2.72, 2.78, 2.85, 2.9, 2.96, 3.05]}, "next_atom_beyond_those_A": 3.29, "Voronoi_volume_A3": 15.8, "from_the_nearest_W_site_A": 0.42, "Bader_charge_e": -0.57, "moment_muB": -0.0}, "emptiest_W_site_before_it_was_emptied": {"height_A": 0.14, "neighbours_A": {"W": [2.54, 2.58, 2.62, 2.66, 2.75, 2.84, 2.86, 3.02, 3.05]}, "next_atom_beyond_those_A": 3.28, "Voronoi_volume_A3": 16.8}, "nearest_atom_to_that_site_now_A": 1.37, "Ni_to_that_A": 5.35, "host_atoms_well_off_their_sites": 2, "over_the_lowest_form_eV": {"r²SCAN": 0.11}}, {"form": "D", "Ni": {"height_A": 1.08, "neighbours_A": {"W": [2.53, 2.58, 2.62, 2.67, 2.72, 2.78, 2.85, 2.9, 2.94, 3.05]}, "next_atom_beyond_those_A": 3.3, "Voronoi_volume_A3": 15.8, "from_the_nearest_W_site_A": 0.38, "Bader_charge_e": -0.57, "moment_muB": -0.0}, "emptiest_W_site_before_it_was_emptied": {"height_A": 0.14, "neighbours_A": {"W": [2.54, 2.58, 2.62, 2.66, 2.75, 2.84, 2.86, 3.02, 3.05]}, "next_atom_beyond_those_A": 3.28, "Voronoi_volume_A3": 16.8}, "nearest_atom_to_that_site_now_A": 1.38, "Ni_to_that_A": 3.23, "host_atoms_well_off_their_sites": 2, "over_the_lowest_form_eV": {"r²SCAN": 0.11}}, {"form": "E", "Ni": {"height_A": 1.11, "neighbours_A": {"W": [2.53, 2.53, 2.65, 2.65, 2.66, 2.71, 2.85, 2.85, 3.11, 3.11, 3.17, 3.26]}, "next_atom_beyond_those_A": 4.17, "Voronoi_volume_A3": 15.5, "from_the_nearest_W_site_A": 0.25, "Bader_charge_e": -0.56, "moment_muB": 0.0}, "emptiest_W_site_before_it_was_emptied": {"height_A": 0.32, "neighbours_A": {"W": [2.52, 2.58, 2.63, 2.66, 2.74, 2.78, 2.79, 2.94, 3.04]}, "next_atom_beyond_those_A": 3.29, "Voronoi_volume_A3": 16.1}, "nearest_atom_to_that_site_now_A": 1.57, "Ni_to_that_A": 3.25, "host_atoms_well_off_their_sites": 2, "over_the_lowest_form_eV": {"r²SCAN": 0.16}}, {"form": "F", "Ni": {"height_A": 0.63, "neighbours_A": {"W": [2.41, 2.45, 2.47, 2.5, 2.52, 2.62, 2.78, 2.84, 2.91]}, "next_atom_beyond_those_A": 3.94, "Voronoi_volume_A3": 14.5, "from_the_nearest_W_site_A": 0.57, "Bader_charge_e": -0.74, "moment_muB": 0.0}, "emptiest_W_site_before_it_was_emptied": {"height_A": 1.06, "neighbours_A": {"W": [2.62, 2.65, 2.67, 2.68, 2.72, 2.83, 2.85, 3.04, 3.1, 3.12, 3.14, 3.18, 3.38]}, "next_atom_beyond_those_A": 4.21, "Voronoi_volume_A3": 16.3}, "nearest_atom_to_that_site_now_A": 2.43, "Ni_to_that_A": 2.56, "over_the_lowest_form_eV": {"r²SCAN": 1.23}}, {"form": "G", "Ni": {"height_A": 0.55, "neighbours_A": {"W": [2.48, 2.49, 2.53, 2.53, 2.57, 2.57, 2.73, 2.82, 2.95]}, "next_atom_beyond_those_A": 3.96, "Voronoi_volume_A3": 15.3, "from_the_nearest_W_site_A": 0.84, "Bader_charge_e": -0.68, "moment_muB": 0.0}, "emptiest_W_site_before_it_was_emptied": {"height_A": 1.05, "neighbours_A": {"W": [2.59, 2.66, 2.68, 2.68, 2.74, 2.75, 2.83, 3.07, 3.09, 3.15, 3.21, 3.28, 3.39]}, "next_atom_beyond_those_A": 4.16, "Voronoi_volume_A3": 16.4}, "nearest_atom_to_that_site_now_A": 2.45, "Ni_to_that_A": 2.45, "over_the_lowest_form_eV": {"r²SCAN": 1.25}}, {"form": "H", "Ni": {"height_A": 0.63, "neighbours_A": {"W": [2.42, 2.45, 2.46, 2.51, 2.52, 2.64, 2.77, 2.85, 2.91]}, "next_atom_beyond_those_A": 3.93, "Voronoi_volume_A3": 14.6, "from_the_nearest_W_site_A": 0.83, "Bader_charge_e": -0.73, "moment_muB": 0.0}, "emptiest_W_site_before_it_was_emptied": {"height_A": 1.06, "neighbours_A": {"W": [2.62, 2.67, 2.68, 2.69, 2.73, 2.75, 2.86, 2.94, 3.09, 3.14, 3.15, 3.18, 3.36]}, "next_atom_beyond_those_A": 4.21, "Voronoi_volume_A3": 16.1}, "nearest_atom_to_that_site_now_A": 2.45, "Ni_to_that_A": 2.58, "host_atoms_well_off_their_sites": 1, "over_the_lowest_form_eV": {"r²SCAN": 1.26}}, {"form": "I", "Ni": {"height_A": 1.44, "neighbours_A": {"W": [2.73, 2.76, 2.76, 2.77, 2.87, 2.93, 2.98, 2.99, 3.24, 3.26, 3.28, 3.3, 3.37]}, "next_atom_beyond_those_A": 4.02, "Voronoi_volume_A3": 19.0, "from_the_nearest_W_site_A": 0.17, "Bader_charge_e": -0.3, "moment_muB": 0.0}, "emptiest_W_site_before_it_was_emptied": {"height_A": 1.06, "neighbours_A": {"W": [2.62, 2.65, 2.67, 2.68, 2.72, 2.83, 2.85, 3.04, 3.1, 3.12, 3.14, 3.18, 3.38]}, "next_atom_beyond_those_A": 4.21, "Voronoi_volume_A3": 16.3}, "nearest_atom_to_that_site_now_A": 2.08, "Ni_to_that_A": 2.78, "host_atoms_well_off_their_sites": 3, "over_the_lowest_form_eV": {"r²SCAN": 2.6}}, {"form": "J", "Ni": {"height_A": 1.1, "neighbours_A": {"W": [2.53, 2.53, 2.64, 2.64, 2.7, 2.78, 2.88, 2.99, 3.1]}, "next_atom_beyond_those_A": 3.67, "Voronoi_volume_A3": 18.6, "from_the_nearest_W_site_A": 0.78, "Bader_charge_e": -0.44, "moment_muB": 0.0}, "emptiest_W_site_before_it_was_emptied": {"height_A": 1.46, "neighbours_A": {"W": [2.74, 2.79, 2.81, 2.82, 2.83, 2.86, 2.91, 3.12, 3.18, 3.31, 3.32, 3.37, 3.38, 3.38, 3.42]}, "next_atom_beyond_those_A": 4.28, "Voronoi_volume_A3": 18.3}, "nearest_atom_to_that_site_now_A": 2.05, "Ni_to_that_A": 2.05, "host_atoms_well_off_their_sites": 1, "over_the_lowest_form_eV": {"r²SCAN": 2.83}}, {"form": "K", "Ni": {"height_A": 1.12, "neighbours_A": {"W": [2.57, 2.63, 2.64, 2.65, 2.71, 2.82, 2.88, 2.93, 3.05, 3.21, 3.29, 3.33]}, "next_atom_beyond_those_A": 4.25, "Voronoi_volume_A3": 17.8, "from_the_nearest_W_site_A": 0.2, "Bader_charge_e": -0.43, "moment_muB": 0.0}, "emptiest_W_site_before_it_was_emptied": {"height_A": 1.46, "neighbours_A": {"W": [2.74, 2.79, 2.81, 2.82, 2.83, 2.86, 2.91, 3.12, 3.18, 3.31, 3.32, 3.37, 3.38, 3.38, 3.42]}, "next_atom_beyond_those_A": 4.28, "Voronoi_volume_A3": 18.3}, "nearest_atom_to_that_site_now_A": 2.64, "Ni_to_that_A": 2.64, "host_atoms_well_off_their_sites": 5, "over_the_lowest_form_eV": {"r²SCAN": 2.84}}], "lowest_form_over_the_lowest_state_of_Ni_here_eV": {"r²SCAN": 1.23, "PBEsol": 1.22, "RPBE": 1.06}, "main_hops": [{"hop": 1, "between_forms": ["E", "F"], "atoms_that_move_A": [["Ni", 2.76], ["W", 0.9]], "Ni_at_the_top": {"height_A": 0.75, "neighbours_A": {"W": [2.37, 2.47, 2.55, 2.56, 2.75, 2.76, 3.01]}, "next_atom_beyond_those_A": 3.19, "Voronoi_volume_A3": 17.4, "Bader_charge_e": -0.47, "moment_muB": 0.0}, "top_over_its_two_ends_eV": {"r²SCAN": [1.85, 0.77]}, "top_over_the_lowest_form_eV": {"r²SCAN": 2.0}}, {"hop": 2, "between_forms": ["one that isn't listed", "one that isn't listed"], "atoms_that_move_A": [["W", 2.28]], "W_at_the_top": {"height_A": 0.02, "neighbours_A": {"Ni": [2.45], "W": [2.63, 2.64, 2.66, 2.7]}, "next_atom_beyond_those_A": 3.05, "Voronoi_volume_A3": 18.7, "Bader_charge_e": 0.14, "moment_muB": 0.0}, "top_over_the_lowest_form_eV": {"r²SCAN": 2.17}}, {"hop": 3, "between_forms": ["F", "one that isn't listed"], "atoms_that_move_A": [["W", 2.3]], "W_at_the_top": {"height_A": 0.02, "neighbours_A": {"Ni": [2.44], "W": [2.63, 2.65, 2.65, 2.71]}, "next_atom_beyond_those_A": 3.03, "Voronoi_volume_A3": 18.7, "Bader_charge_e": 0.13, "moment_muB": 0.0}, "top_over_the_lowest_form_eV": {"r²SCAN": 2.2}}, {"hop": 4, "between_forms": ["one that isn't listed", "one that isn't listed"], "atoms_that_move_A": [["W", 2.28]], "W_at_the_top": {"height_A": 0.02, "neighbours_A": {"Ni": [2.44], "W": [2.64, 2.64, 2.66, 2.69]}, "next_atom_beyond_those_A": 3.05, "Voronoi_volume_A3": 18.7, "Bader_charge_e": 0.13, "moment_muB": 0.0}, "top_over_the_lowest_form_eV": {"r²SCAN": 2.23}}, {"hop": 5, "between_forms": ["H", "G"], "atoms_that_move_A": [["W", 2.31]], "W_at_the_top": {"height_A": 0.02, "neighbours_A": {"Ni": [2.44], "W": [2.62, 2.65, 2.65, 2.7]}, "next_atom_beyond_those_A": 3.04, "Voronoi_volume_A3": 18.7, "Bader_charge_e": 0.13, "moment_muB": 0.0}, "top_over_its_two_ends_eV": {"r²SCAN": [0.99, 1.0]}, "top_over_the_lowest_form_eV": {"r²SCAN": 2.25}}, {"hop": 6, "between_forms": ["K", "J"], "atoms_that_move_A": [["W", 1.63], ["W", 1.58], ["W", 1.54], ["W", 1.53], ["W", 1.42]], "W_at_the_top": {"height_A": 0.18, "neighbours_A": {"W": [2.55, 2.56, 2.62, 2.63, 2.72], "Ni": [2.76]}, "next_atom_beyond_those_A": 3.1, "Voronoi_volume_A3": 18.1, "Bader_charge_e": 0.09, "moment_muB": -0.0}, "top_over_its_two_ends_eV": {"r²SCAN": [0.21, 0.22]}, "top_over_the_lowest_form_eV": {"r²SCAN": 3.05}}, {"hop": 7, "between_forms": ["C", "K"], "atoms_that_move_A": [["W", 2.24], ["W", 1.1], ["W", 0.82]], "W_at_the_top": {"height_A": 0.31, "neighbours_A": {"W": [2.55, 2.55, 2.62, 2.64, 2.78, 2.98, 3.04, 3.13]}, "next_atom_beyond_those_A": 3.41, "Voronoi_volume_A3": 19.7, "Bader_charge_e": -0.05, "moment_muB": -0.0}, "top_over_its_two_ends_eV": {"r²SCAN": [2.96, 0.23]}, "top_over_the_lowest_form_eV": {"r²SCAN": 3.07}}, {"hop": 8, "between_forms": ["J", "I"], "atoms_that_move_A": [["Ni", 2.01]], "Ni_at_the_top": {"height_A": 1.19, "neighbours_A": {"W": [2.57, 2.6, 2.63, 2.77, 2.82, 2.97, 3.08]}, "next_atom_beyond_those_A": 3.27, "Voronoi_volume_A3": 19.8, "Bader_charge_e": -0.29, "moment_muB": -0.0}, "top_over_its_two_ends_eV": {"r²SCAN": [0.29, 0.52]}, "top_over_the_lowest_form_eV": {"r²SCAN": 3.12}}], "lowest_route_along_[001]": {"hops_in_a_repeat": 24, "repeat_A": {"[001]": 12.68, "[1-20]": 0.0}, "highest_hop": 5, "migration_barrier_eV": {"r²SCAN": 2.25, "PBEsol": 2.16, "RPBE": 2.13}}, "lowest_route_along_[1-20]": {"hops_in_a_repeat": 21, "repeat_A": {"[001]": 0.0, "[1-20]": 7.09}, "highest_hop": 8, "migration_barrier_eV": {"r²SCAN": 3.12, "PBEsol": 3.1, "RPBE": 2.85}}}, {"defect": "Ni as an interstitial, or on a site beside an interstitial W atom", "searched": {"PET-MAD": {"starts": 340, "forms": 116, "paths": 589}, "r²SCAN": {"forms": 11, "paths": 9, "further_tops_looked_at": 21}}, "forms": [{"form": "A", "Ni": {"height_A": 0.0, "neighbours_A": {"W": [2.24, 2.24]}, "next_atom_beyond_those_A": 2.5, "Voronoi_volume_A3": 13.7, "from_the_nearest_W_site_A": 1.82, "Bader_charge_e": -0.81, "moment_muB": 0.0}, "over_the_lowest_form_eV": {"r²SCAN": 0.0}}, {"form": "B", "Ni": {"height_A": 0.0, "neighbours_A": {"W": [2.24, 2.24, 2.5, 2.5]}, "next_atom_beyond_those_A": 2.78, "Voronoi_volume_A3": 13.7, "from_the_nearest_W_site_A": 1.72, "Bader_charge_e": -0.81, "moment_muB": 0.0}, "over_the_lowest_form_eV": {"r²SCAN": 0.09}}, {"form": "C", "Ni": {"height_A": 0.0, "neighbours_A": {"W": [2.24, 2.24, 2.49, 2.5]}, "next_atom_beyond_those_A": 2.79, "Voronoi_volume_A3": 13.7, "from_the_nearest_W_site_A": 1.74, "Bader_charge_e": -0.81, "moment_muB": 0.0}, "over_the_lowest_form_eV": {"r²SCAN": 0.13}}, {"form": "D", "Ni": {"height_A": 0.11, "neighbours_A": {"W": [2.23, 2.25, 2.45, 2.55, 2.67]}, "next_atom_beyond_those_A": 2.84, "Voronoi_volume_A3": 14.0, "from_the_nearest_W_site_A": 1.74, "Bader_charge_e": -0.79, "moment_muB": 0.0}, "over_the_lowest_form_eV": {"r²SCAN": 0.3}}, {"form": "E", "Ni": {"height_A": 0.11, "neighbours_A": {"W": [2.23, 2.25, 2.45, 2.55, 2.67]}, "next_atom_beyond_those_A": 2.85, "Voronoi_volume_A3": 14.1, "from_the_nearest_W_site_A": 1.71, "Bader_charge_e": -0.78, "moment_muB": 0.0}, "host_atoms_well_off_their_sites": 2, "over_the_lowest_form_eV": {"r²SCAN": 0.39}}, {"form": "F", "Ni": {"height_A": 1.24, "neighbours_A": {"W": [2.38, 2.4, 2.47, 2.57, 2.57, 2.79, 2.9, 2.95]}, "next_atom_beyond_those_A": 3.11, "Voronoi_volume_A3": 14.8, "from_the_nearest_W_site_A": 0.51, "Bader_charge_e": -0.59, "moment_muB": 0.0}, "W_atom_farthest_off_a_site": {"height_A": 0.0, "neighbours_A": {"W": [2.4, 2.53, 2.6, 2.63, 2.65, 2.69, 3.02, 3.08, 3.12, 3.18]}, "next_atom_beyond_those_A": 3.58, "Voronoi_volume_A3": 16.1, "from_the_nearest_W_site_A": 1.48}, "Ni_to_that_A": 3.73, "host_atoms_well_off_their_sites": 2, "over_the_lowest_form_eV": {"r²SCAN": 2.68}}], "lowest_form_over_the_lowest_state_of_Ni_here_eV": {"r²SCAN": 1.19, "PBEsol": 1.36, "RPBE": 1.28}, "main_hops": [{"hop": 1, "between_forms": ["D", "C"], "atoms_that_move_A": [["Ni", 1.79]], "Ni_at_the_top": {"height_A": 0.24, "neighbours_A": {"W": [2.25, 2.25, 2.47, 2.47, 2.61, 2.82, 2.84]}, "next_atom_beyond_those_A": 3.19, "Voronoi_volume_A3": 14.5, "Bader_charge_e": -0.71, "moment_muB": 0.0}, "top_over_its_two_ends_eV": {"r²SCAN": [0.29, 0.46]}, "top_over_the_lowest_form_eV": {"r²SCAN": 0.59}}, {"hop": 2, "between_forms": ["one that isn't listed", "B"], "atoms_that_move_A": [["Ni", 1.37], ["W", 1.25], ["W", 1.22], ["W", 1.1], ["W", 1.07], ["W", 1.04]], "Ni_at_the_top": {"height_A": 0.16, "neighbours_A": {"W": [2.23, 2.41, 2.43, 2.44, 2.45]}, "next_atom_beyond_those_A": 2.76, "Voronoi_volume_A3": 14.8, "Bader_charge_e": -0.74, "moment_muB": 0.0}, "top_over_the_lowest_form_eV": {"r²SCAN": 0.61}}, {"hop": 3, "between_forms": ["C", "E"], "atoms_that_move_A": [["Ni", 1.79]], "Ni_at_the_top": {"height_A": 0.26, "neighbours_A": {"W": [2.25, 2.27, 2.43, 2.48, 2.61, 2.81, 2.84]}, "next_atom_beyond_those_A": 3.23, "Voronoi_volume_A3": 14.5, "Bader_charge_e": -0.71, "moment_muB": 0.0}, "top_over_its_two_ends_eV": {"r²SCAN": [0.51, 0.25]}, "top_over_the_lowest_form_eV": {"r²SCAN": 0.64}}, {"hop": 4, "between_forms": ["E", "C"], "atoms_that_move_A": [["Ni", 1.39], ["W", 1.27], ["W", 1.21], ["W", 1.1], ["W", 1.07], ["W", 1.04]], "Ni_at_the_top": {"height_A": 0.16, "neighbours_A": {"W": [2.23, 2.43, 2.43, 2.44, 2.44]}, "next_atom_beyond_those_A": 2.76, "Voronoi_volume_A3": 14.8, "Bader_charge_e": -0.74, "moment_muB": 0.0}, "top_over_its_two_ends_eV": {"r²SCAN": [0.25, 0.51]}, "top_over_the_lowest_form_eV": {"r²SCAN": 0.64}}, {"hop": 5, "between_forms": ["D", "F"], "atoms_that_move_A": [["Ni", 2.77], ["W", 2.52], ["W", 1.84], ["W", 0.96]], "Ni_at_the_top": {"height_A": 0.1, "neighbours_A": {"W": [2.24, 2.31, 2.35, 2.43]}, "next_atom_beyond_those_A": 2.78, "Voronoi_volume_A3": 14.0, "Bader_charge_e": -0.76, "moment_muB": 0.0}, "top_over_its_two_ends_eV": {"r²SCAN": [3.41, 1.03]}, "top_over_the_lowest_form_eV": {"r²SCAN": 3.7}}], "lowest_route_along_[001]": {"hops_in_a_repeat": 10, "repeat_A": {"[001]": 12.68, "[1-20]": 0.0}, "highest_hop": 4, "migration_barrier_eV": {"r²SCAN": 0.64, "PBEsol": 0.53, "RPBE": 0.49}}, "lowest_route_along_[1-20]": {"hops_in_a_repeat": 5, "repeat_A": {"[001]": 0.0, "[1-20]": 7.09}, "highest_hop": 5, "migration_barrier_eV": {"r²SCAN": 3.7, "PBEsol": 3.47, "RPBE": 3.24}}}], "result": {"in the perfect crystal": {"carried_in_r²SCAN_by": "Ni in place of W, with one W vacancy", "activation_energy_eV": {"r²SCAN": 5.07, "PBEsol": 4.77, "RPBE": 4.53}}, "along [001]": {"carried_in_r²SCAN_by": "Ni as an interstitial, or on a site beside an interstitial W atom", "activation_energy_eV": {"r²SCAN": 1.84, "PBEsol": 1.88, "RPBE": 1.77}}, "along [1-20]": {"carried_in_r²SCAN_by": "Ni in place of W, with one W vacancy", "activation_energy_eV": {"r²SCAN": 4.35, "PBEsol": 4.32, "RPBE": 3.92}}, "segregation_energy_eV_negative_if_bound": {"r²SCAN": -2.21, "PBEsol": -2.11, "RPBE": -1.97}, "easiest_top_over_the_lowest_state_in_the_perfect_crystal_eV": {"r²SCAN": -0.38, "PBEsol": -0.23, "RPBE": -0.21}, "easiest_direction_less_the_perfect_crystal_eV": {"r²SCAN": -3.24, "PBEsol": -2.89, "RPBE": -2.76}, "agreement": "The methods agree on the sign. In r²SCAN, PBEsol and RPBE the activation energy is lower along the boundary. They span 0.48 eV, or 15% of the largest.", "with_the_segregation_energy_counted": {"about": "That difference plus the segregation energy is the change in the activation energy of the flux of Ni, while it's dilute and in equilibrium with the perfect crystal. A strongly bound one soon fills its sites, and then gains less.", "easiest_direction_less_the_perfect_crystal_eV": {"r²SCAN": -5.45, "PBEsol": -5.0, "RPBE": -4.73}, "agreement": "The methods agree on the sign. In r²SCAN, PBEsol and RPBE that flux has a lower activation energy along the boundary. They span 0.72 eV, or 13% of the largest."}, "log10_rates": {"about": "The common logarithm of (kT/h) exp(−E/kT), per second, with that activation energy as E. The prefactor is assumed, and entropies and correlation are left out, so it may be off by a few powers of ten.", "at_100_C": {"easiest direction": {"r²SCAN": -12.0, "PBEsol": -12.5, "RPBE": -11.0, "spread": 1.5}, "perfect crystal": {"r²SCAN": -55.6, "PBEsol": -51.5, "RPBE": -48.3, "spread": 7.3}}, "at_400_C": {"easiest direction": {"r²SCAN": -0.6, "PBEsol": -0.9, "RPBE": -0.1, "spread": 0.8}, "perfect crystal": {"r²SCAN": -24.8, "PBEsol": -22.6, "RPBE": -20.8, "spread": 4.0}}}}, "structures": {"of": "Ni as an interstitial, or on a site beside an interstitial W atom, at the boundary, relaxed in r²SCAN", "cell_A": [[12.676, 0.0, 0.0], [0.0, 7.0861, 0.0], [0.0, 0.0, 26.4684]], "boundary_at_z_A": 13.23, "symbols": "W W W W W W W W W W W W W W W W W W W W W W W W W W W W W W W W W W W W W W W W W W W W W W W W W W W W W W W W W W W W W W W W W W W W W W W W W W W W W W W W W W W W W W W W W W W W W W W W W W W W W W W W W W W W W W W W W W W W W W W W W W W W W W W W W W W W W W W W W W W W W W W W W W Ni", "lowest_form_A": [[3.17, 1.64, 0.0], [10.77, 1.75, 0.14], [0.67, 1.76, 0.32], [5.54, 4.14, 1.03], [8.75, 4.18, 1.05], [2.37, 4.17, 1.06], [11.91, 4.21, 1.06], [7.13, 6.47, 1.43], [4.02, 6.43, 1.46], [10.3, 6.39, 1.52], [0.83, 6.36, 1.56], [5.5, 6.36, 24.9], [8.72, 6.39, 24.95], [2.32, 6.43, 25.01], [11.88, 6.47, 25.04], [7.11, 4.21, 25.4], [3.97, 4.17, 25.41], [10.26, 4.18, 25.42], [0.79, 4.14, 25.44], [5.67, 1.76, 26.15], [8.24, 1.75, 26.32], [5.58, 1.44, 2.29], [8.81, 1.42, 2.39], [2.4, 1.4, 2.48], [11.93, 1.38, 2.52], [7.18, 3.55, 3.08], [3.99, 3.54, 3.09], [10.37, 3.54, 3.11], [0.82, 3.53, 3.13], [5.6, 5.7, 3.68], [8.77, 5.69, 3.73], [2.43, 5.68, 3.76], [11.94, 5.68, 3.78], [7.19, 0.71, 4.44], [4.03, 0.7, 4.46], [10.36, 0.7, 4.5], [0.85, 0.69, 4.52], [5.61, 2.84, 5.16], [8.79, 2.84, 5.19], [2.44, 2.84, 5.22], [11.95, 2.84, 5.25], [7.21, 4.97, 5.84], [4.03, 4.96, 5.85], [10.38, 4.97, 5.89], [0.86, 4.97, 5.91], [5.63, 0.0, 6.54], [8.8, 0.0, 6.58], [2.45, 7.08, 6.61], [11.96, 7.08, 6.64], [7.23, 2.13, 7.27], [4.04, 2.12, 7.28], [10.39, 2.12, 7.34], [0.87, 2.12, 7.35], [5.64, 4.26, 7.93], [8.81, 4.25, 7.97], [2.46, 4.25, 8.02], [11.98, 4.25, 8.05], [7.24, 6.39, 8.66], [4.05, 6.37, 8.66], [10.41, 6.38, 8.73], [0.89, 6.37, 8.78], [5.68, 1.42, 9.33], [8.82, 1.41, 9.44], [2.48, 1.39, 9.44], [11.98, 1.38, 9.52], [7.22, 3.56, 10.06], [4.08, 3.56, 10.07], [10.38, 3.54, 10.12], [0.91, 3.54, 10.16], [5.68, 5.7, 10.67], [8.81, 5.68, 10.72], [2.56, 5.68, 10.87], [11.99, 5.64, 10.95], [7.28, 0.71, 11.64], [4.25, 0.72, 11.38], [10.42, 0.66, 11.75], [0.85, 0.59, 11.78], [5.66, 2.84, 12.1], [8.75, 2.96, 12.18], [2.48, 2.77, 12.15], [11.92, 2.95, 12.21], [7.04, 5.35, 12.9], [4.5, 5.04, 13.08], [9.5, 5.55, 13.24], [1.83, 5.04, 13.39], [11.97, 5.34, 13.57], [7.09, 2.95, 14.26], [3.86, 2.77, 14.32], [10.26, 2.96, 14.29], [0.68, 2.84, 14.37], [5.48, 0.59, 14.68], [8.59, 0.66, 14.72], [2.08, 0.72, 15.08], [11.73, 0.71, 14.83], [7.02, 5.64, 15.52], [3.77, 5.68, 15.6], [10.2, 5.68, 15.75], [0.66, 5.7, 15.8], [5.42, 3.54, 16.31], [8.63, 3.54, 16.35], [2.26, 3.55, 16.4], [11.78, 3.56, 16.41], [7.03, 1.38, 16.95], [3.86, 1.39, 17.03], [10.19, 1.41, 17.03], [0.66, 1.42, 17.14], [5.44, 6.37, 17.69], [8.6, 6.38, 17.74], [2.28, 6.37, 17.8], [11.78, 6.39, 17.81], [7.03, 4.25, 18.42], [3.87, 4.25, 18.45], [10.2, 4.25, 18.5], [0.7, 4.25, 18.53], [5.47, 2.12, 19.12], [8.62, 2.12, 19.13], [2.3, 2.12, 19.18], [11.79, 2.13, 19.2], [7.05, 7.08, 19.82], [3.89, 7.08, 19.86], [10.21, 0.0, 19.89], [0.71, 0.0, 19.93], [5.47, 4.97, 20.56], [8.64, 4.97, 20.58], [2.31, 4.96, 20.62], [11.81, 4.97, 20.63], [7.06, 2.84, 21.22], [3.9, 2.84, 21.24], [10.22, 2.84, 21.28], [0.72, 2.84, 21.31], [5.49, 0.69, 21.94], [8.65, 0.7, 21.96], [2.31, 0.7, 22.0], [11.82, 0.71, 22.03], [7.08, 5.68, 22.69], [3.91, 5.68, 22.71], [10.24, 5.69, 22.74], [0.74, 5.7, 22.78], [5.51, 3.53, 23.34], [8.65, 3.54, 23.36], [2.35, 3.54, 23.38], [11.83, 3.55, 23.39], [7.09, 1.38, 23.95], [3.94, 1.4, 23.99], [10.2, 1.41, 24.08], [0.76, 1.44, 24.18], [3.16, 7.15, 13.23]], "top_of_the_easiest_route_A": [[3.17, 1.64, 0.0], [10.77, 1.75, 0.14], [0.67, 1.76, 0.32], [5.54, 4.14, 1.03], [8.75, 4.18, 1.05], [2.37, 4.17, 1.06], [11.91, 4.21, 1.06], [7.13, 6.47, 1.43], [4.02, 6.43, 1.46], [10.3, 6.39, 1.52], [0.83, 6.36, 1.56], [5.5, 6.36, 24.9], [8.72, 6.39, 24.95], [2.32, 6.43, 25.01], [11.88, 6.47, 25.04], [7.11, 4.21, 25.4], [3.97, 4.17, 25.41], [10.26, 4.18, 25.42], [0.79, 4.14, 25.44], [5.67, 1.76, 26.15], [8.24, 1.75, 26.32], [5.56, 1.45, 2.29], [8.79, 1.43, 2.39], [2.38, 1.41, 2.48], [11.9, 1.39, 2.51], [7.16, 3.56, 3.09], [3.97, 3.56, 3.1], [10.34, 3.56, 3.11], [0.8, 3.54, 3.13], [5.57, 5.72, 3.7], [8.73, 5.71, 3.73], [2.4, 5.7, 3.75], [11.9, 5.7, 3.77], [7.15, 0.73, 4.45], [3.99, 0.72, 4.47], [10.31, 0.72, 4.5], [0.81, 0.72, 4.51], [5.57, 2.87, 5.17], [8.73, 2.87, 5.2], [2.4, 2.86, 5.21], [11.9, 2.87, 5.24], [7.15, 5.0, 5.86], [3.98, 5.0, 5.86], [10.31, 5.0, 5.88], [0.81, 5.0, 5.89], [5.57, 0.04, 6.56], [8.72, 0.03, 6.59], [2.4, 7.12, 6.59], [11.89, 7.12, 6.61], [7.14, 2.16, 7.3], [3.98, 2.15, 7.3], [10.31, 2.17, 7.31], [0.81, 2.16, 7.32], [5.56, 4.29, 7.96], [8.72, 4.3, 8.01], [2.39, 4.29, 7.98], [11.89, 4.3, 8.02], [7.16, 6.42, 8.71], [3.98, 6.43, 8.69], [10.31, 6.42, 8.72], [0.79, 6.42, 8.73], [5.56, 1.45, 9.43], [8.7, 1.46, 9.39], [2.39, 1.45, 9.44], [11.91, 1.46, 9.4], [7.12, 3.6, 10.1], [3.97, 3.6, 10.08], [10.31, 3.64, 10.1], [0.82, 3.6, 10.11], [5.55, 5.74, 10.72], [8.69, 5.72, 10.93], [2.4, 5.74, 10.72], [11.92, 5.72, 10.94], [7.1, 0.72, 11.65], [3.97, 0.76, 11.66], [10.31, 0.84, 11.39], [0.83, 0.71, 11.66], [5.52, 2.93, 12.16], [8.66, 2.87, 12.12], [2.41, 2.93, 12.16], [11.94, 2.87, 12.13], [6.5, 5.41, 13.17], [3.96, 5.37, 12.9], [8.93, 4.96, 13.66], [1.43, 5.39, 13.17], [11.67, 4.96, 13.67], [7.12, 2.83, 14.3], [3.96, 2.96, 14.26], [10.3, 2.69, 14.3], [0.8, 2.82, 14.3], [5.49, 0.6, 14.67], [8.57, 0.66, 14.92], [2.41, 0.6, 14.67], [12.0, 0.66, 14.93], [7.13, 5.62, 15.71], [3.95, 5.6, 15.54], [10.29, 5.64, 15.82], [0.78, 5.62, 15.72], [5.53, 3.49, 16.35], [8.72, 3.48, 16.39], [2.37, 3.49, 16.36], [11.87, 3.48, 16.4], [7.1, 1.36, 17.04], [3.95, 1.34, 16.96], [10.29, 1.36, 17.06], [0.8, 1.36, 17.05], [5.52, 6.34, 17.73], [8.7, 6.34, 17.79], [2.38, 6.34, 17.74], [11.89, 6.34, 17.8], [7.11, 4.21, 18.47], [3.94, 4.21, 18.45], [10.29, 4.2, 18.51], [0.78, 4.21, 18.5], [5.52, 2.09, 19.14], [8.7, 2.08, 19.17], [2.37, 2.09, 19.15], [11.88, 2.08, 19.18], [7.11, 7.05, 19.86], [3.94, 7.05, 19.85], [10.3, -0.03, 19.9], [0.79, -0.03, 19.9], [5.52, 4.94, 20.57], [8.7, 4.94, 20.6], [2.36, 4.94, 20.59], [11.88, 4.94, 20.62], [7.11, 2.81, 21.24], [3.94, 2.82, 21.24], [10.28, 2.81, 21.29], [0.78, 2.82, 21.3], [5.52, 0.67, 21.95], [8.7, 0.68, 21.98], [2.35, 0.68, 22.0], [11.87, 0.68, 22.03], [7.11, 5.66, 22.7], [3.94, 5.66, 22.71], [10.28, 5.68, 22.74], [0.78, 5.69, 22.77], [5.54, 3.52, 23.34], [8.68, 3.53, 23.36], [2.37, 3.53, 23.37], [11.86, 3.53, 23.39], [7.11, 1.37, 23.96], [3.96, 1.38, 23.99], [10.23, 1.4, 24.08], [0.78, 1.44, 24.18], [10.29, -0.13, 13.4]]}, "notes_on_the_results": {"doubts": ["For Ni as an interstitial, or on a site beside an interstitial W atom, at the boundary: its highest hop along [001] moves 6 atoms at once, by 7.1 Å in all, in a cell only 7.1 Å wide, so its barrier may depend on that width.", "For Ni as an interstitial, or on a site beside an interstitial W atom, at the boundary: its highest hop along [1-20] moves 4 atoms at once, by 8.1 Å in all, in a cell only 7.1 Å wide, so its barrier may depend on that width."]}, "run_times": ["search for forms and paths on the learned potential PET-MAD, 28 runs (127 to 147 atoms): 1 to 2,218 s each on 8 vCPUs (AMD EPYC, AMD EPYC 9755, Intel Xeon).", "search for forms and paths on the learned potential PET-MAD, 2 runs (145 to 147 atoms): 4,426 to 8,342 s each on 16 vCPUs (AMD EPYC 9755, Intel Xeon 6975P-C).", "force constants on the learned potential PET-MAD, from which DFT's optimiser starts, 33 runs (145 to 147 atoms): 45 to 288 s each on 8 vCPUs (AMD EPYC 9755).", "r²SCAN relaxations of forms, paths and saddles in the DFT code, 39 runs (145 to 147 atoms): 20 to 333 s each on one H100.", "r²SCAN single point, with a search for lower electronic states, in the DFT code, 35 runs (127 to 147 atoms): 32 to 48 s each on one H100.", "PBEsol stresses of the perfect crystal, for its lattice, in the DFT code (1 atoms): 4 s on 16 vCPUs (AMD EPYC).", "PBEsol single point, with a search for lower electronic states, in the DFT code, 13 runs (128 to 147 atoms): 20 to 28 s each on one H100.", "RPBE stresses of the perfect crystal, for its lattice, in the DFT code (1 atoms): 5 s on 16 vCPUs (AMD EPYC).", "RPBE single point, with a search for lower electronic states, in the DFT code, 12 runs (145 to 147 atoms): 20 to 36 s each on one H100.", "r²SCAN relaxations of forms, paths and saddles in the DFT code, in which at least one calculation stopped for want of memory, 8 runs: 299 to 790 s each on 8 vCPUs (AMD EPYC).", "r²SCAN relaxations of forms, paths and saddles in the DFT code, 8 runs (127 to 129 atoms): 307 to 845 s each on 16 vCPUs (AMD EPYC).", "r²SCAN single point, with a search for lower electronic states, in the DFT code, 5 runs (127 to 129 atoms): 23 to 39 s each on one H200.", "RPBE single point, with a search for lower electronic states, in the DFT code, 5 runs (127 to 129 atoms): 15 to 24 s each on one H200.", "PBEsol single point, with a search for lower electronic states, in the DFT code, 4 runs (127 to 129 atoms): 16 to 26 s each on one H200.", "r²SCAN single point, with a search for lower electronic states, in the DFT code (128 atoms): 315 s on 16 vCPUs (AMD EPYC).", "PBEsol single point, with a search for lower electronic states, in the DFT code (128 atoms): 95 s on 16 vCPUs (AMD EPYC).", "RPBE single point, with a search for lower electronic states, in the DFT code (128 atoms): 134 s on 16 vCPUs (AMD EPYC)."]}